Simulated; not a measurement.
{"formula": "Ag3CuS2", "space_group": "I4_1/amd", "property": "a calculation that gave no result", "of": "an insulator's quasiparticle gap, as photoemission measures it", "method": {"name": "G₀W₀, starting from the crystal as relaxed in r²SCAN", "program": "dft", "settings": {"start": "PBE"}, "in_general": "One step of many-body perturbation theory corrects a starting functional's band edges for screened exchange and correlation. Excitons, phonons and spin–orbit coupling, which usually lower absorption edges, are left out. Started from r²SCAN it averaged 0.1 eV above 24 simple solids' measured gaps, and started from HSE06 0.3, scattering by 0.2. From r²SCAN, shallow filled d levels left gaps too narrow, by 1.4 eV in CuCl and 0.5 in ZnO, probably partly because our basis is incomplete. The DFT code calculates the quasiparticle levels. Our own scripts extrapolate them in plane waves and k-points, interpolate the corrections onto the crystal's denser bands, and for heavy atoms may estimate spin–orbit coupling from its effect in r²SCAN."}, "notes": ["Its times may leave out other runs that it had begun."], "structure": {"origin_choice": 2, "cell": {"a": 8.537, "c": 12.064}, "sites": [["Ag", "8c", 0, 0, 0], ["Ag", "16g", 0.3153, 0.5653, 0.875], ["Cu", "8e", 0, 0.25, 0.2245], ["S", "16h", 0, -0.0023, 0.2131]], "relaxed_in": "r²SCAN", "starting_structure": "a measured one from the Crystallography Open Database"}, "notes_on_the_results": {"notes": ["The basis couldn't be extrapolated, since the starting functional has too narrow a gap, or doesn't converge, on the coarser k-meshes to which we limit that step. It counts as no value, but on 27 k-points and with nothing extrapolated, the start's gap was 0.14 eV, and G₀W₀'s was 0.54."]}, "run_times": {"this_calculation": ["G₀W₀@PBE quasiparticle energies with their ground state (24 atoms, 16 k-points, 1,174 bands, 100 eV screening cutoff): 5.3 min on 16 vCPUs (AMD EPYC).", "G₀W₀@PBE quasiparticle energies with their ground state (24 atoms, 3×3×3 k-mesh, 1,174 bands, 100 eV screening cutoff): 6.6 min on 60 vCPUs (AMD EPYC).", "PBE ground state for G₀W₀, with its SCF unconverged (24 atoms, 1 k-point): 10 s on 4 vCPUs (AMD EPYC).", "PBE ground state for G₀W₀, unfinished (24 atoms, 1 k-point): 21 s on 4 vCPUs (AMD EPYC).", "Together these used 8.1 vCPU-hours."]}}